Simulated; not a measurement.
{"formula": "SrTcO3", "space_group": "Pm-3m", "property": "band gap and magnetic moments under pressure", "method": {"name": "r²SCAN, from cells of slightly less and more volume with the shape and atoms relaxed, at 0 K", "program": "dft", "known_error": "In our tests of r²SCAN on nine mostly stiff crystals without moments, the gap's dE/d ln V was on average 1.0 eV from the measured one and its dE/dP 7 meV per GPa, though a soft crystal's error per GPa can be many times that, and those tests say nothing of a magnet's slopes."}, "notes": ["The remaining notes are on the crystal's structure and ground state.", "A real form can lie above another if it is made at high pressure or temperature. DFT can also misrank two forms, as r²SCAN puts rutile above anatase, and hcp Co above bcc.", "r²SCAN can choose the wrong magnetic order, or give one to a crystal that really has none."], "caution": "The crystal's structure or ground state is in some doubt; see the notes after the results.", "values": {"gap_slope_with_pressure_meV_per_GPa": -9.5, "gap_slope_with_log_volume_eV": 1.81, "least_direct_gap_slope_with_log_volume_eV": -2.96, "log_moment_slope_with_log_volume": 0.57, "hydrostatic_bulk_modulus_GPa": 191}, "structure": {"cell": {"a": 3.962}, "sites": [["Sr", "1a", 0, 0, 0], ["Tc", "1b", 0.5, 0.5, 0.5], ["O", "3c", 0, 0.5, 0.5]], "relaxed_in": "r²SCAN", "starting_structure": "a calculated one from the Materials Project"}, "ground_state": {"method": "r²SCAN", "program": "dft", "energy_above_hull_meV_per_atom": 10, "band_gap_eV": 1.51, "magnetic_order": "antiferromagnetic"}, "notes_on_the_results": {"notes": ["With 2% less and more volume (steps of 0.02 in ln V), and the shape and atoms relaxed, in the same magnetic order, the pressure changes by +3.98 and −3.64 GPa, which is a bulk modulus of 191 GPa.", "The r²SCAN gap changes by −37 meV when squeezed and by +35 meV when stretched, so dE/d ln V is 1.81 eV and dE/dP is −9.5 meV per GPa.", "The least direct gap changes by +60 meV when squeezed and by −59 meV when stretched, so its dE/d ln V is −2.96 eV and its dE/dP is 15.5 meV per GPa.", "The integral of the spin density's size, which is 0.47 μB per atom, changes by −1.17% when squeezed and by +1.12% when stretched, so d ln m/d ln V is 0.57.", "The remaining notes are on the crystal's structure and ground state.", "The crystal lies 10 meV per atom above another structure of this formula, one from the Materials Project in space group Pnma.", "Without a U, the gap in r²SCAN of a compound with moments on an open d shell can be several times too narrow."]}, "run_times": {"this_property": ["r²SCAN relaxation in a fixed cell, 3 runs (10 atoms, 7×7×7 k-mesh, spin-polarised, 1 step): 5 to 7 s each on 16 vCPUs (AMD EPYC), summing to 18 s.", "r²SCAN single point with band energies, 3 runs (10 atoms, 7×7×7 k-mesh, spin-polarised): from 11 s (bands at 22 k-points) to 12 s (bands at 23 k-points) on 4 vCPUs (AMD EPYC), summing to 34 s.", "Together these used 7.1 vCPU-minutes."]}}